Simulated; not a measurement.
{"formula": "Rb2Np2SnSe6", "space_group": "C2/m", "property": "altermagnetism and spin splitting", "method": {"name": "r²SCAN+rVV10", "program": "dft", "known_error": "Its classing of a given order agreed with a second analysis for all 137 antiferromagnets in our tests, so it is as sure as the calculated order and structure."}, "notes": ["These values belong to the calculated collinear order, which may well not be the real one, and another order would have others.", "The values leave out spin–orbit coupling.", "The remaining notes are on the crystal's structure and ground state.", "A partly filled 5f shell has several states in r²SCAN, and a calculation can end in one that is up to 0.1 eV per atom above the lowest, with another gap and another ranking of the magnetic orders.", "The moments on neptunium are the spins alone, without the orbital moment, which opposes the spin and is usually as large or larger. The real moments on neptunium, and their order, may be quite different, or they may vanish.", "r²SCAN puts the filled 5f levels of neptunium too high and the empty ones too low, so the real gap may be much wider than r²SCAN's.", "r²SCAN+rVV10 can choose the wrong magnetic order, or give one to a crystal that really has none."], "caution": "The crystal's structure or ground state is in some doubt; see the notes after the results.", "values": {"is_altermagnet": false, "largest_spin_moment_within_a_sphere_μB": 3.08}, "structure": {"cell": {"a": 7.322, "b": 12.73, "c": 8.253, "beta": 106.09}, "sites": [["Rb", "4g", 0, 0.1591, 0], ["Np", "4h", 0, 0.3339, 0.5], ["Sn", "2c", 0, 0, 0.5], ["Se", "4i", 0.2906, 0, 0.3045], ["Se", "8j", 0.2351, 0.1755, 0.6937]], "relaxed_in": "r²SCAN+rVV10", "starting_structure": "a calculated one from the Alexandria database"}, "ground_state": {"method": "r²SCAN+rVV10", "program": "dft", "energy_above_hull_meV_per_atom": 31, "magnetic_order": "antiferromagnetic"}, "notes_on_the_results": {"notes": ["In the calculated order, spins are opposed in 2/3 of the Np–Np pairs at 4.24 Å. The real crystal's pattern can be another.", "It isn't an altermagnet, since a translation takes one spin's atoms to the other's, which makes the two spins' bands the same at every k-point. None of the orders that were searched is one.", "The remaining notes are on the crystal's structure and ground state.", "The ground state's band edges weren't searched for again with spin–orbit coupling, so its gap with that may be too wide."]}}